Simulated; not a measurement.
{"formula": "ZnIn2Te2Se2", "space_group": "P1", "property": "band gap under pressure", "method": {"name": "r²SCAN+rVV10, from cells of slightly less and more volume with the shape and atoms relaxed, at 0 K", "program": "dft", "known_error": "In our tests of r²SCAN on nine mostly stiff crystals without moments, the gap's dE/d ln V was on average 1.0 eV from the measured one and its dE/dP 7 meV per GPa, though a soft crystal's error per GPa can be many times that."}, "notes": ["The slopes leave out spin–orbit coupling, which can change them.", "The remaining notes are on the crystal's structure and ground state.", "The gap in r²SCAN+rVV10 is typically 20 to 30% too narrow, by our tests.", "With spin–orbit coupling a gap in r²SCAN+rVV10 is usually too narrow, so it needn't be nearer the real one than the gap without."], "structure": {"cell": {"a": 5.873, "b": 5.975, "c": 7.273, "alpha": 113.28, "beta": 113.78, "gamma": 89.95}, "sites": [["Zn", "1a", 0, 0, 0], ["In", "1a", 0.5018, 0.4708, 0.0062], ["In", "1a", 0.7307, 0.2332, 0.5034], ["Te", "1a", 0.1323, 0.6365, 0.7302], ["Te", "1a", 0.9264, 0.8531, 0.2739], ["Se", "1a", 0.344, 0.367, 0.2568], ["Se", "1a", 0.6118, 0.0805, 0.7504]], "relaxed_in": "r²SCAN+rVV10", "starting_structure": "a calculated one from the Open Quantum Materials Database"}, "values": {"gap_slope_with_pressure_meV_per_GPa": 39.4, "gap_slope_with_log_volume_eV": -1.35, "least_direct_gap_slope_with_log_volume_eV": -1.35, "hydrostatic_bulk_modulus_GPa": 34.2}, "ground_state": {"method": "r²SCAN+rVV10", "program": "dft", "energy_above_hull_meV_per_atom": 10, "band_gap_eV": 1.24, "band_gap_with_spin_orbit_eV": 1.1, "magnetic_order": "none"}, "notes_on_the_results": {"notes": ["With 2% less and more volume (steps of 0.02 in ln V), and the shape and atoms relaxed, the pressure changes by +0.72 and −0.65 GPa, which is a bulk modulus of 34.2 GPa. Each 1% of volume changes a by 0.32%, b by 0.34% and c by 0.29%, and the angles too.", "The r²SCAN+rVV10 gap changes by +26 meV when squeezed and by −28 meV when stretched, so dE/d ln V is −1.35 eV and dE/dP is 39.4 meV per GPa.", "The gap stays direct, so the least direct gap has nearly the same slope."]}, "run_times": {"this_property": ["r²SCAN+rVV10 relaxation in a fixed cell, 9 runs (7 atoms, 225 k-points): from 19 s (1 step) to 65 s (5 steps) on 16 vCPUs (AMD EPYC), summing to 6.7 min.", "r²SCAN+rVV10 single point with band energies, 3 runs (7 atoms, bands at 96 k-points): from 10 s (48 k-points) to 12 s (4×4×4 k-mesh) on 16 vCPUs (AMD EPYC), summing to 33 s.", "Together these used 1.9 vCPU-hours."]}}